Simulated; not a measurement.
{"formula": "RbCrCl3", "space_group": "P-1", "property": "phonon spectrum", "method": {"name": "harmonic phonons by finite displacements in r²SCAN+U+rVV10", "program": "The DFT code for the forces and phonopy 4.13 for the interpolation, with our own scripts for the force constants and sums", "known_error": "In our tests of r²SCAN on magnetic insulators, mostly with a U, the highest optical frequency at Γ, without any longitudinal shift, was typically 1% from the measured one and at worst 35% (17 crystals), and the entropy, which lacks the spins' part, up to 22% too low (4)."}, "notes": ["The force constants are from frozen waves at 8 distinct wavevectors, on a superlattice that is at least 12 Å across.", "The LO–TO splitting is from Born charges and ε∞ found by perturbation theory with PBEsol+U, on the crystal as relaxed in PBEsol+U, with a U of 2.8 eV on Cr, so the longitudinal modes and the highest frequency are less sure than the rest.", "The optical frequencies at Γ are without the shift of the longitudinal modes.", "The sums over the modes are given whether or not the crystal survives to each temperature, and leave out anharmonicity, thermal expansion and the spins' part.", "An instability between the calculated wavevectors could be missed, as could a weak one to a uniform strain.", "The Debye temperature is that of a Debye spectrum with the same mean frequency, and can lie far from the usual one, which rests on the sound waves.", "The dispersion's lines are in the reciprocal axes of the conventional cell, and run from Γ up to the wave that doubles the primitive cell. A point with * is interpolated, which is least sure for the lowest branches, and can make a real mode imaginary. At ζ = 0 the longitudinal modes have their shift for that direction.", "Wavevectors q are in the reciprocal axes of the conventional cell.", "The remaining notes are on the crystal's structure and ground state.", "In our tests on five chlorides and bromides, the gap in r²SCAN with a U was up to 1.5 eV too narrow.", "r²SCAN+U+rVV10 can choose the wrong magnetic order, or give one to a crystal that really has none.", "With a U, an order of the d orbitals can distort a crystal far more than it really does."], "caution": "Some of these results are doubtful; see the notes after them.", "structure": {"cell": {"a": 6.209, "b": 6.907, "c": 6.92, "alpha": 61.02, "beta": 89.94, "gamma": 87.79}, "sites": [["Rb", "2i", 0.246, 0.6665, 0.6636], ["Cr", "1a", 0, 0, 0], ["Cr", "1d", 0.5, 0, 0], ["Cl", "2i", 0.1975, 0.165, 0.6652], ["Cl", "2i", 0.2419, 0.1585, 0.1563], ["Cl", "2i", 0.3103, 0.6648, 0.1636]], "relaxed_in": "r²SCAN+U+rVV10 (U = 1 eV on Cr)", "starting_structure": "a calculated one from the Materials Project"}, "values": {"has_imaginary_modes": null, "highest_frequency_cm-1": 337, "optical_frequencies_at_gamma_cm-1": [43, 46, 55, 60, 70, 73, 76, 89, 105, 111, 124, 126, 129, 131, 142, 155, 161, 162, 185, 203, 205, 238, 255, 274, 309, 311, 328], "highest_longitudinal_frequency_at_gamma_cm-1": 337, "frequencies_at_zone_boundary_cm-1": {"q = (0, 1/2, 1/2)": [5, 39, 41, 47, 56, 62, 79, 79, 81, 85, 91, 111, 113, 124, 130, 132, 135, 140, 153, 160, 166, 181, 198, 225, 239, 255, 265, 310, 312, 334], "q = (0, 0, 1/2)": [29, 40, 41, 44, 52, 65, 74, 75, 77, 79, 94, 104, 106, 124, 131, 135, 139, 142, 154, 160, 167, 182, 200, 212, 248, 255, 266, 309, 316, 333], "q = (0, 1/2, 0)": [32, 40, 42, 44, 51, 68, 72, 74, 77, 80, 91, 103, 104, 122, 132, 135, 139, 140, 154, 161, 166, 183, 200, 211, 249, 255, 266, 309, 316, 333], "q = (1/2, 0, 0)": [32, 34, 35, 38, 63, 66, 68, 71, 74, 75, 87, 90, 112, 112, 127, 133, 141, 143, 156, 158, 175, 177, 206, 207, 256, 257, 292, 296, 323, 324], "q = (1/2, 1/2, 1/2)": [33, 34, 60, 63, 64, 65, 74, 77, 83, 85, 99, 102, 108, 109, 129, 133, 137, 139, 160, 162, 175, 177, 208, 209, 252, 253, 288, 294, 317, 320], "q = (1/2, 0, 1/2)": [33, 37, 53, 53, 64, 66, 69, 77, 79, 87, 95, 104, 109, 113, 127, 127, 138, 139, 158, 159, 174, 179, 204, 214, 252, 253, 289, 296, 317, 320], "q = (1/2, 1/2, 0)": [36, 40, 50, 51, 65, 67, 68, 77, 79, 86, 95, 102, 111, 112, 121, 131, 137, 140, 157, 161, 173, 180, 203, 214, 252, 253, 291, 294, 318, 320]}, "dispersion_cm-1": {"(ζ, 0, 0)": {"ζ = 0": [0, 0, 0, 43, 53, 55, 60, 70, 73, 77, 89, 105, 111, 124, 126, 129, 140, 143, 155, 162, 179, 185, 203, 205, 238, 274, 278, 309, 321, 328], "ζ = 1/4*": [14, 20, 40, 42, 57, 63, 64, 69, 74, 75, 87, 91, 109, 118, 131, 133, 140, 147, 152, 164, 173, 181, 205, 207, 244, 268, 284, 305, 321, 326], "ζ = 1/2": [32, 34, 35, 38, 63, 66, 68, 71, 74, 75, 87, 90, 112, 112, 127, 133, 141, 143, 156, 158, 175, 177, 206, 207, 256, 257, 292, 296, 323, 324]}, "(0, ζ, 0)": {"ζ = 0": [0, 0, 0, 43, 50, 55, 60, 70, 74, 79, 99, 105, 111, 124, 126, 129, 137, 143, 156, 162, 166, 186, 203, 205, 238, 255, 274, 309, 326, 332], "ζ = 1/4*": [19, 26, 43, 45, 50, 56, 63, 69, 74, 85, 94, 104, 107, 123, 129, 132, 138, 143, 155, 161, 166, 184, 202, 209, 243, 255, 270, 309, 322, 332], "ζ = 1/2": [32, 40, 42, 44, 51, 68, 72, 74, 77, 80, 91, 103, 104, 122, 132, 135, 139, 140, 154, 161, 166, 183, 200, 211, 249, 255, 266, 309, 316, 333]}, "(0, 0, ζ)": {"ζ = 0": [0, 0, 0, 43, 49, 55, 60, 70, 75, 80, 98, 105, 111, 124, 126, 129, 137, 143, 156, 162, 167, 186, 203, 205, 238, 255, 274, 310, 327, 329], "ζ = 1/4*": [18, 26, 42, 45, 49, 57, 64, 69, 75, 87, 93, 106, 107, 124, 129, 131, 138, 144, 155, 161, 167, 183, 203, 209, 242, 255, 270, 310, 322, 331], "ζ = 1/2": [29, 40, 41, 44, 52, 65, 74, 75, 77, 79, 94, 104, 106, 124, 131, 135, 139, 142, 154, 160, 167, 182, 200, 212, 248, 255, 266, 309, 316, 333]}}, "density_of_states": {"bin_width_cm-1": 20, "percent_of_modes": [1, 6, 9, 14, 9, 6, 12, 8, 7, 2, 6, 0, 5, 3, 2, 5, 4]}, "mean_frequency_cm-1": 145, "mean_frequency_by_element_cm-1": {"Rb": 60, "Cr": 183, "Cl": 161}, "debye_temperature_of_the_mean_frequency_K": 279, "widest_gap_cm-1": 13, "branch_groups": [{"branches": 22, "range_cm-1": [0, 188], "kinetic_energy_percent": {"Cl": 56, "Rb": 27, "Cr": 17}}, {"branches": 2, "range_cm-1": [198, 225], "kinetic_energy_percent": {"Cl": 93}}, {"branches": 6, "range_cm-1": [238, 337], "kinetic_energy_percent": {"Cl": 63, "Cr": 37}}], "zero_point_energy_meV_per_atom": 27.0, "vibrational_free_energy_meV_per_atom": {"50 K": 26, "100 K": 20, "200 K": -5, "298 K": -41, "600 K": -193, "1000 K": -455}, "vibrational_entropy_J_per_K_mol_atoms": {"50 K": 6.7, "100 K": 16.3, "200 K": 30.2, "298 K": 39.4, "600 K": 56.4, "1000 K": 69.0}, "isochoric_heat_capacity_J_per_K_mol_atoms": {"50 K": 10.2, "100 K": 17.4, "200 K": 22.3, "298 K": 23.7, "600 K": 24.6, "1000 K": 24.8}, "isochoric_specific_heat_at_298_K_J_per_g_K": 0.485, "mean_on_site_force_constant_N_per_m": {"Rb": 21, "Cr": 133, "Cl": 66}, "rms_displacement_along_one_axis_at_298_K_Å": null, "rms_displacement_along_one_axis_at_0_K_Å": null, "rms_displacement_by_axis_at_298_K_Å": null}, "measured": ["Measured on RbCrCl3 (phase not stated): heat capacity 131.1 J/(mol K) (298 K, adiabatic calorimetry)."], "ground_state": {"method": "r²SCAN+U+rVV10", "program": "dft", "energy_above_hull_meV_per_atom": 0, "magnetic_order": "antiferromagnetic"}, "notes_on_the_results": {"notes": ["The mode of 5 cm⁻¹ at q = (0, 1/2, 1/2) is within the calculation's noise of zero, and so might be imaginary.", "The zone's boundary is listed only where a wave doubles the cell. The softest mode there has 55% of its kinetic energy on Cl, 26% on Cr and 19% on Rb, and moves the atoms mostly along a.", "A mode at Γ or on the zone's boundary is too soft, beside the calculation's noise, to be sure of its frequency or that it's real, so the displacements are unsettled and may be far off, and the sums at 50 to 200 K are less sure than the rest.", "The forces are those of its calculated antiferromagnetic order at 0 K.", "Its d or f orbitals are ordered, and how its modes split depends on which of their states the search found.", "The remaining notes are on the crystal's structure and ground state.", "The crystal's relaxation began in space group C2/m with 10 atoms in the primitive cell, and didn't keep that symmetry."]}, "run_times": {"this_property": ["r²SCAN+U+rVV10 single point, 151 runs (spin-polarised): from 19 s (20 atoms, 72 k-points) to 2.0 min (40 atoms, 36 k-points) on 16 vCPUs (AMD EPYC), summing to 2.2 h.", "PBEsol+U single point, 3 runs (20 atoms, spin-polarised): from 8 s (24 k-points) to 18 s (72 k-points) on 16 vCPUs (AMD EPYC), summing to 35 s.", "PBEsol+U single point, 2 runs (20 atoms, 12 k-points, spin-polarised, light settings): 10 to 13 s each on 4 vCPUs (AMD EPYC).", "PBEsol+U search for the lowest filling of the orbitals, 2 runs (20 atoms, 6 k-points, spin-polarised, light settings): 7 to 8 s each on 4 vCPUs (AMD EPYC).", "PBEsol+U relaxation, 2 runs (20 atoms, spin-polarised): 18 s (24 k-points, 6 steps) and 27 s (18 k-points, 12 steps) on 16 vCPUs (AMD EPYC).", "PBEsol+U single point with band energies, 3 runs (20 atoms, 72 k-points, spin-polarised): from 22 s (bands at 15 k-points) to 41 s (bands at 105 k-points) on 16 vCPUs (AMD EPYC), summing to 95 s.", "PBEsol+U DFPT permittivity and Born charges with their ground state (20 atoms, 32 k-points, further k-points of its own for the field's response, spin-polarised): 60 s on 16 vCPUs (AMD EPYC).", "phonopy, phonon spectrum and thermal properties from given force constants (10 atoms): 4 s on 4 vCPUs (AMD EPYC).", "phonopy, phonon density of states from given force constants (10 atoms): 2 s on 4 vCPUs (AMD EPYC).", "phonopy, phonon dispersion from given force constants (10 atoms): 2 s on 4 vCPUs (AMD EPYC).", "Together these used 36 vCPU-hours."]}}